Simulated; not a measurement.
{"formula": "Mg5Hf3", "space_group": "P4/mmm", "property": "electric field gradients and quadrupole couplings", "method": {"name": "r²SCAN", "program": "dft", "known_error": "In our tests on 74 crystals, 83 quadrupole couplings of various elements lay typically 10% from the measured ones, and within 25% four times in five, though small ones can be far off."}, "notes": ["The gradients are for atoms at rest. Vzz is the tensor's principal value of largest size. A coupling is the size of eQVzz/h, for the isotope's tabulated quadrupole moment Q (Stone, IAEA, INDC(NDS)-0833, 2021). A site's number counts its element's sites in the structure's order.", "Spin–orbit coupling is left out, which can move the gradients at and beside Hf. In our tests it moved some heavy elements' by next to nothing, and Bi's in Bi₂Se₃ by over half."], "caution": "Some of these results are doubtful; see the notes after them.", "values": {"sites": {"Mg1": {"Vzz_1e21_V_per_m2": -0.22, "asymmetry": 0.0, "Vzz_axis": "along c", "isotope": "25Mg", "quadrupole_coupling_size_MHz": 1.06, "highest_NQR_line_MHz": 0.319}, "Mg2": {"Vzz_1e21_V_per_m2": -0.62, "asymmetry": 0.0, "Vzz_axis": "along c", "isotope": "25Mg", "quadrupole_coupling_size_MHz": 2.96, "highest_NQR_line_MHz": 0.888}, "Mg3": {"Vzz_1e21_V_per_m2": -0.24, "asymmetry": 0.0, "Vzz_axis": "along c", "isotope": "25Mg", "quadrupole_coupling_size_MHz": 1.13, "highest_NQR_line_MHz": 0.34}, "Hf1": {"Vzz_1e21_V_per_m2": -10.8, "asymmetry": 0.0, "isotope": "177Hf", "quadrupole_coupling_size_MHz": 878, "highest_NQR_line_MHz": 188}, "Hf2": {"Vzz_1e21_V_per_m2": 6.23, "asymmetry": 0.0, "isotope": "177Hf", "quadrupole_coupling_size_MHz": 508, "highest_NQR_line_MHz": 109}}}, "structure": {"cell": {"a": 3.108, "c": 18.547}, "sites": [["Mg", "1a", 0, 0, 0], ["Mg", "2g", 0, 0, 0.2518], ["Mg", "2h", 0.5, 0.5, 0.1252], ["Hf", "1b", 0, 0, 0.5], ["Hf", "2h", 0.5, 0.5, 0.3809]], "relaxed_in": "r²SCAN", "starting_structure": "a calculated one from the Alexandria database"}, "ground_state": {"method": "r²SCAN", "program": "dft", "energy_above_hull_meV_per_atom": 28, "magnetic_order": "none"}, "notes_on_the_results": {"notes": ["At Hf1 and Hf2, a coarser mesh of k-points may change the gradient by up to a quarter, or by 0.04 × 10²¹ V/m² where it is small."]}, "run_times": {"this_property": ["r²SCAN single point with electric field gradients (8 atoms, 2,166 k-points): 15 s on 16 vCPUs (AMD EPYC).", "r²SCAN single point with electric field gradients (8 atoms, 1,024 k-points): 28 s on 4 vCPUs (AMD EPYC).", "Together these used 5.9 vCPU-minutes."]}}